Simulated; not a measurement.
{"formula": "ScHf3S6", "space_group": "C2/m", "property": "surface energy and work function", "of": {"face": "(0 0 1)", "termination": "half a plane of Hf, with 3 S at 1.45 Å beneath it as cut"}, "method": {"name": "r²SCAN on a slab", "program": "dft", "known_error": "In our r²SCAN tests, work functions were 0.2 eV too low on average and up to 0.7 (37 faces of 16 crystals), and five elements' mean surface energies within 21% of measurement; compounds' are untested."}, "notes": ["The surface stress is rough: in our test on one face of a metal, it went from 0.8 to 1.9 N/m with the mesh and the thickness.", "The cut leaves half of one plane on each side, and a face that ends in a whole plane can have very different values.", "The cut breaks 8.8 Hf–S (2.54 to 2.56 Å) bonds per nm², for the two new faces together.", "The slab is bare and stoichiometric. A learned potential (PET-OMat) chose its cut and starting positions, from which r²SCAN relaxed it. A reconstruction may have been missed, and no other thickness was tried.", "The values leave out spin–orbit coupling."], "structure": {"cell": {"a": 6.294, "b": 10.787, "c": 6.261, "beta": 109.59}, "sites": [["Sc", "2a", 0, 0, 0], ["Hf", "2d", 0, 0.5, 0.5], ["Hf", "4g", 0, 0.328, 0], ["S", "4i", 0.2533, 0, 0.7522], ["S", "8j", 0.2474, 0.3322, 0.7434]], "relaxed_in": "r²SCAN", "starting_structure": "a calculated one, made by putting other elements into a structure from the Materials Project or the Crystallography Open Database and relaxing it with the learned potential PET-OMat", "slab": {"atoms": 60, "thickness_A": 17.7, "surface_cell": {"a": 6.24, "b": 10.87, "gamma": 90.5}}}, "values": {"surface_energy_J_per_m2": 0.73, "work_function_eV": 3.48, "tensile_surface_stress_averaged_over_directions_N_per_m": -0.6, "outer_atoms_move_out_from_slab_middle_A": {"Hf": -0.53}}, "ground_state": {"method": "r²SCAN", "program": "dft", "energy_above_hull_meV_per_atom": 16, "magnetic_order": "none"}, "notes_on_the_results": {"notes": ["Another cut of this face gives 0.82 J/m², as the mean of its two sides."]}, "run_times": {"this_property": ["The learned potential PET-OMat, first guess at the structure, which DFT may not use (10 atoms): 12 s on 4 vCPUs (AMD EPYC).", "The learned potential PET-OMat, screening and relaxations of candidate slabs, 3 runs (at most 112 atoms): from 34 s (1 face) to 4.9 min (17 faces) on 16 vCPUs (AMD EPYC), summing to 6.6 min.", "r²SCAN relaxation in a fixed cell, 4 runs (cell with vacuum): from 40 s (30 atoms, 36 k-points, 7 steps) to 2.7 min (60 atoms, 24 k-points, 6 steps) on 16 vCPUs, summing to 6.4 min.", "r²SCAN single point, 8 runs: from 12 s (10 atoms, 891 k-points) to 2.3 min (50 atoms, 42 k-points, cell with vacuum) on 16 vCPUs, summing to 9.4 min.", "Together these used 6.0 vCPU-hours.", "These runs were for 4 cuts of its faces together."]}}